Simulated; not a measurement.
{"formula": "TeO2", "space_group": "P2_12_12_1", "property": "Bader charges", "method": {"name": "r²SCAN, with Bader's analysis of the density", "program": "our DFT code", "known_error": "In our tests on over 100 crystals, our DFT code's and VASP's mean charges of an element differed by 0.01 e in the median, and by about 0.3 e at most, in perchlorates, where our DFT code's match a calculation with all the electrons."}, "notes": ["A Bader charge is not an oxidation state: in a salt it's usually smaller, and in an alloy it also counts how the atoms share the space.", "Our own script averages the atoms' charges, and gives any maximum of the density on a bond between two like atoms of a non-metal or metalloid to those atoms.", "The values leave out spin–orbit coupling.", "The remaining notes are on the crystal's structure and ground state.", "The gap in r²SCAN is typically 20 to 30% too narrow, by our tests.", "With spin–orbit coupling a gap in r²SCAN is usually too narrow, so it needn't be nearer the real one than the gap without."], "values": {"mean_charges_e": {"Te": 2.44, "O": -1.22}, "mean_basin_volumes_Å3": {"Te": 17.7, "O": 14.9}}, "structure": {"cell": {"a": 4.433, "b": 4.884, "c": 8.785}, "sites": [["Te", "4a", 0.1186, 0.0322, 0.3975], ["O", "4a", 0.1709, 0.2465, 0.2246], ["O", "4a", 0.2253, 0.3572, 0.5397]], "relaxed_in": "r²SCAN", "starting_structure": "a measured one from the Crystallography Open Database"}, "ground_state": {"method": "r²SCAN", "program": "our DFT code", "energy_above_hull_meV_per_atom": 0, "magnetic_order": "none"}, "run_times": {"this_property": ["Our DFT code, r²SCAN single point with Bader charges (12 atoms, 216 k-points): 29 s on 4 vCPUs (AMD EPYC)."]}}